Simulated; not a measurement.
{"formula": "Ge2Sb2Te5", "space_group": "Cm", "property": "plasma frequency and Fermi velocity", "method": {"name": "r²SCAN+rVV10", "program": "The DFT code and BoltzTraP2 26.3.1", "known_error": "In our tests on 28 metals, its plasma frequencies missed the measured ones by 13% in the median and were mostly too high, most of all in the magnets Fe and FeSn, at 1.7 and 2.6 times the measured."}, "notes": ["BoltzTraP2 interpolated the bands from 12841 irreducible k-points. The sums over the Fermi surface are at 300 K, without spin–orbit coupling. The plasma frequency is Drude's, unscreened. All electrons are taken to have one mean free path λ, which isn't calculated. Correlations that make electrons heavier are left out."], "caution": "Some of these results are doubtful; see the notes after them.", "structure": {"cell": {"a": 13.703, "b": 6.035, "c": 9.691, "beta": 136.11}, "sites": [["Ge", "2a", 0, 0, 0], ["Ge", "2a", 0.208, 0, 0.8004], ["Sb", "2a", 0.3817, 0, 0.5731], ["Sb", "2a", 0.5973, 0, 0.4206], ["Te", "2a", 0.079, 0, 0.4054], ["Te", "2a", 0.2747, 0, 0.1896], ["Te", "2a", 0.4848, 0, 0.0058], ["Te", "2a", 0.6879, 0, 0.8102], ["Te", "2a", 0.891, 0, 0.6189]], "relaxed_in": "r²SCAN+rVV10", "starting_structure": "a calculated one from the Materials Project"}, "values": {"plasma_frequency_eV": 0.85, "rms_fermi_velocity_1e5_m_per_s": 4.76, "resistivity_times_mean_free_path_1e-16_ohm_m2": 363, "lowest_plasma_frequency_eV": 0.38, "highest_plasma_frequency_eV": 1.25, "resistivity_times_mean_free_path_along_best_axis_1e-16_ohm_m2": 191, "resistivity_times_mean_free_path_along_worst_axis_1e-16_ohm_m2": null}, "ground_state": {"method": "r²SCAN+rVV10", "program": "dft", "energy_above_hull_meV_per_atom": 58, "magnetic_order": "none"}, "notes_on_the_results": {"notes": ["The plasma frequency is 1.25 eV along b, 0.67 at 9° from the normal to the bc plane and 0.38 at 9° from c, with a root mean square of 0.85.", "The resistivity times λ is 191 × 10⁻¹⁶ Ω m² along b, 460 at 10° from the normal to the bc plane and 1200 at 10° from c, with a harmonic mean of 363. A product of over 999 isn't given as a value, since it is only rough, and the k-mesh's noise can make it far too low.", "In this method it has few carriers, whose number rests on a slight overlap of the bands, so these figures are only rough.", "The remaining notes are on the crystal's structure and ground state.", "Another structure of this formula, one from the Materials Project in space group P-3m1, whose strongest bonds, judged by their lengths, form layers, lies 35 meV per atom below the crystal.", "The ground state's bands, in r²SCAN+rVV10, touch or overlap only slightly, and that functional can close a real gap."]}, "run_times": {"this_property": ["r²SCAN+rVV10 single point with band energies, 18 runs (9 atoms, 100 k-points): from 12 s (bands at 78 k-points) to 1.9 min (bands at 2,140 k-points) on 16 vCPUs (AMD EPYC), summing to 19 min.", "BoltzTraP2, band interpolation and Boltzmann transport, 4 runs (9 atoms, 4 bands): from 2 s (78 irreducible k-points) to 11 s (1,566 irreducible k-points) on 4 vCPUs (AMD EPYC), summing to 19 s.", "BoltzTraP2, band interpolation and Boltzmann transport, 2 runs (9 atoms, 4 bands): 68 s (4,537 irreducible k-points) and 8.2 min (12,841 irreducible k-points) on 32 vCPUs.", "Together these used 10 vCPU-hours."]}}